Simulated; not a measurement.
{"formula": "Sr2Pd3P3", "space_group": "Immm", "property": "optical response and colour of a metal", "method": {"name": "r²SCAN", "program": "dft", "known_error": "In our tests on 21 metals, its reflectance near 633 nm missed the measured one by 4 percentage points in the median, but by 19 to 28 in copper, TiN and AuAl₂, and in an earlier test by 38 in VN."}, "notes": ["The spectrum is that of independent particles, without local fields or spin–orbit coupling. The free electrons' damping isn't calculated, but taken as 0.1 eV. The transitions between bands are smeared by 0.1 eV, and their lifetimes, which would smooth peaks and dips, are left out.", "A reflectance is a flat surface's at normal incidence, and the colour is that of its mirror reflection in daylight. They and ε are means over polarisations. The film is free-standing and has that mean ε, and the sunlight is AM1.5G. The sphere is far smaller than the wavelength, and a value for a range is a mean over photon energy. The dip is the lowest clear local minimum from 390 to 750 nm, and its place is only rough.", "The lowest plasmon is taken as the first energy at which ε₁ rises through zero with an ε₂ under 2, or under 5 if that zero is sharp. The strongest peak of energy loss can lie far higher. Over 8 eV ε₁ often grazes zero, so the plasmon can be many eV wide, and another zero could have counted. Its energy hasn't been tested against measurement.", "The remaining notes are on the crystal's structure and ground state.", "A measured crystal that otherwise matches it is reported with a distortion to a lower symmetry, which the calculated one lacks."], "values": {"unscreened_plasma_energy_of_free_electrons_eV": 3.14, "least_unscreened_plasma_energy_over_polarisations_eV": 2.02, "polarisation_of_plasmon_and_onset": "along a", "lowest_plasmon_eV": 14.82, "interband_onset_eV": null, "reflectance_percent": {"450 nm": 36, "550 nm": 35, "633 nm": 39, "650 nm": 40}, "permittivity_at_633_nm": {"ε1": 1.3, "ε2": 9.9}, "dip_in_reflectance": {"wavelength_nm": 540, "reflectance_percent": 35}, "interband_ε2": {"0.5 eV": 32, "0.75 eV": 28, "1 eV": 19, "1.25 eV": 13, "1.5 eV": 13, "2 eV": 9.6, "3 eV": 8.4, "5 eV": 6.2}, "colour_CIELAB": {"L*": 67, "a*": 4, "b*": 0, "C*": 4}, "sunlight_absorbed_by_an_opaque_piece_percent": 55, "daylight_through_a_10_nm_film_percent": 44, "width_of_hyperbolic_range_eV": 0.0, "absorption_of_a_small_sphere_in_water_um2_per_um3": {"400 to 700 nm": 18, "700 to 1350 nm": 9.9}, "mean_interband_ε2_from_800_to_2500_nm": 20}, "structure": {"cell": {"a": 4.201, "b": 4.242, "c": 34.35}, "sites": [["Sr", "4i", 0, 0, 0.1775], ["Sr", "4j", 0.5, 0, 0.0727], ["Pd", "2a", 0, 0, 0], ["Pd", "2c", 0.5, 0.5, 0], ["Pd", "4j", 0.5, 0, 0.2508], ["Pd", "4j", 0.5, 0, 0.3899], ["P", "4i", 0, 0, 0.2887], ["P", "4i", 0, 0, 0.3544], ["P", "4j", 0.5, 0, 0.46]], "relaxed_in": "r²SCAN", "starting_structure": "a calculated one from the Materials Project"}, "ground_state": {"method": "r²SCAN", "program": "dft", "energy_above_hull_meV_per_atom": 0, "magnetic_order": "none"}, "notes_on_the_results": {"notes": ["The free electrons' plasma energy is 3.14 eV (3.7 along a, 3.4 along b and 2.0 along c). The plasmon is given for light polarised along a, where the crystal conducts best. That polarisation's ε₁ first rises through zero at 1.19 eV, but with an ε₂ of 13 that is too damped to count as a plasmon. The lowest zero that is sharp, or has little loss, is the plasmon at 14.82 eV.", "For light polarised along a, the ε₂ of the transitions between bands is already over 1 at 0.3 eV, the lowest energy that is looked at, so no onset is given. A clear window, in which it stays under 1 just above the plasmon, is looked for only where the plasmon lies under 5 eV.", "At 633 nm, by axis, ε is 1.6 + 10i along a, 5.0 + 5.8i along b and −2.8 + 14i along c. Depending on the polarisation, it reflects 40% along a, 26% along b and 52% along c, a contrast of 26 points.", "The absorption of a small sphere of it in water has no strong, clear peak between 0.5 and 5 eV, but rises to 45 μm² per μm³ by 5 eV. The sphere's plasmon needs ε₁ near −3.5 and a small ε₂.", "From 2.57 eV to 3.44 eV, ε₁ is negative for one polarisation and positive for another, and that is the widest of several such stretches. But to count as hyperbolic it has to be larger in size than ε₂ in both, and no such range is 0.05 eV wide. Within that stretch it comes nearest at 3.16 eV, where ε is 3.0 + 7.2i along a, 8.6 + 11i along b and −3.9 + 7.3i along c."]}, "run_times": {"this_property": ["r²SCAN single point with independent-particle optics (16 atoms, 192 k-points, 139 empty bands): 40 min on 4 vCPUs (AMD EPYC)."]}}